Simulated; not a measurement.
{"formula": "AgNiF3", "space_group": "Cmcm", "property": "surface energy and band edges", "of": {"face": "(0 0 1)", "terminations": ["AgF, with F at 1.57 Å beneath it as cut", "F, with Ni at 0.33 Å beneath it as cut"]}, "method": {"name": "r²SCAN+U (U = 2.4 eV on Ni) on a slab, with HSE06 for the band edges that are marked so", "program": "dft", "known_error": "Magnets with a gap are untested, and on ten faces of other crystals ionisation energies were on average 0.8 eV too low in r²SCAN and 0.4 eV off in HSE06, and up to 1.7 and 1.1 too low. No slab in those tests had a U."}, "notes": ["The slab was started in the crystal's magnetic order, and no other was tried at the face.", "The moments are sizes, for each element's outermost atoms, however deep those lie. Each is within a sphere whose radius is about 0.4 of its atom's shortest bond, so a change in that bond at the face changes the value by that alone.", "The cut breaks 18.9 Ag–F (2.57 Å) and 6.3 Ni–F (1.98 Å) bonds per nm², for the two new faces together.", "The slab's two sides differ, so its energy and stress are their means, and any pair of numbers is in the order of the terminations.", "With a U, the d or f electrons at a face may have several states, and no other was sought.", "The slab is bare and stoichiometric. A learned potential (PET-OMat) chose its cut and starting positions, from which r²SCAN+U relaxed it, with its middle held. A reconstruction may have been missed.", "The remaining notes are on the crystal's structure and ground state.", "In our tests on five chlorides and bromides, the gap in r²SCAN with a U was up to 1.5 eV too narrow. We have tested no fluoride, whose gap may be several eV too narrow.", "r²SCAN+U can choose the wrong magnetic order, or give one to a crystal that really has none."], "caution": "The crystal's structure or ground state is in some doubt; see the notes after the results.", "structure": {"cell": {"a": 3.009, "b": 10.575, "c": 7.586}, "sites": [["Ag", "4c", 0, 0.2548, 0.25], ["Ni", "4a", 0, 0, 0], ["F", "4c", 0, 0.9455, 0.25], ["F", "8f", 0, 0.3755, 0.5436]], "relaxed_in": "r²SCAN+U (U = 2.4 eV on Ni)", "starting_structure": "a calculated one from the Materials Project", "slab": {"atoms": 30, "thickness_A": 22.8, "surface_cell": {"a": 3.01, "b": 5.5, "gamma": 74.1}}}, "values": {"mean_surface_energy_J_per_m2": 0.69, "ionisation_energy_eV": [6.42, 6.84], "electron_affinity_eV": [4.11, 4.53], "ionisation_energy_hse06_eV": [7.27, 7.8], "electron_affinity_hse06_eV": [3.55, 4.08], "mean_tensile_surface_stress_averaged_over_directions_N_per_m": 0.1, "outer_atoms_move_out_from_slab_middle_A": [{"Ag": -0.14, "F": -0.06}, {"F": 0.06}], "moment_within_spheres_of_topmost_atoms_μB": [{"Ni": 1.73}, {"Ni": 1.71}], "their_moment_within_spheres_in_the_crystal_μB": [{"Ni": 1.74}, {"Ni": 1.74}]}, "ground_state": {"method": "r²SCAN+U", "program": "dft", "energy_above_hull_meV_per_atom": 7, "magnetic_order": "antiferromagnetic"}, "notes_on_the_results": {"notes": ["Another cut of this face gives 0.83 J/m².", "The remaining notes are on the crystal's structure and ground state.", "The crystal lies 7 meV per atom above another structure of this formula, one from our own calculations in space group Pnma."]}, "run_times": {"this_property": ["The learned potential PET-OMat, first guess at the structure, which DFT may not use (10 atoms): 16 s on 4 vCPUs (AMD EPYC).", "The learned potential PET-OMat, screening and relaxations of candidate slabs, 3 runs (at most 96 atoms): from 45 s (1 face) to 6.4 min (14 faces) on 16 vCPUs (AMD EPYC), summing to 8.1 min.", "r²SCAN+U relaxation in a fixed cell, 8 runs (spin-polarised, cell with vacuum): from 16 s (20 atoms, 18 k-points, 4 steps) to 1.8 min (60 atoms, 9 k-points, 7 steps) on 16 vCPUs (AMD EPYC), summing to 6.4 min.", "r²SCAN+U single point, 10 runs (spin-polarised): from 14 s (20 atoms, 4×4×4 k-mesh) to 93 s (60 atoms, 16 k-points, cell with vacuum) on 16 vCPUs (AMD EPYC), summing to 7.2 min.", "r²SCAN+U single point, 7 runs (spin-polarised): from 17 s (10 atoms, 112 k-points) to 59 s (20 atoms, 28 k-points, cell with vacuum) on 4 vCPUs (AMD EPYC), summing to 3.8 min.", "r²SCAN+U single point with band energies, 4 runs (spin-polarised, cell with vacuum): from 26 s (30 atoms, 21 k-points, bands at 28 k-points) to 2.9 min (60 atoms, 16 k-points, bands at 29 k-points) on 16 vCPUs (AMD EPYC), summing to 7.2 min.", "r²SCAN+U single point with band energies (10 atoms, 81 k-points, bands at 1 k-point, spin-polarised): 12 s on 4 vCPUs (AMD EPYC).", "HSE06 single point with band energies (10 atoms, 81 k-points, bands at 3 k-points, spin-polarised): 25 s on 16 vCPUs (AMD EPYC).", "HSE06 single point, 4 runs (spin-polarised, cell with vacuum): from 62 s (20 atoms, 8 k-points) to 2.6 min (40 atoms, 6 k-points) on 16 vCPUs (AMD EPYC), summing to 6.8 min.", "Together these used 9.9 vCPU-hours.", "These runs were for 4 cuts of its faces together."]}}